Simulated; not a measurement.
{"formula": "RhPt6Ge", "space_group": "Fmmm", "property": "relaxed structure and formation energy", "method": {"name": "r²SCAN", "program": "our DFT code", "known_error": "On alloys and other crystals with few anions or none in our tests, it missed measured formation enthalpies by 0.05 eV per atom and volumes by 1.5% on average. Its competing phases and elements may have used any of our builds. Put on one zero, their energies agreed within 0.13 meV per atom in nine of ten, but about one magnetic run in fifty ended in another state."}, "notes": ["A learned potential took the relaxation's first steps, and DFT finished it. No distortion of lower symmetry was looked for, except any that an order of spins or orbitals brings, so the crystal may be unstable against one.", "The values with spin–orbit coupling rest on a further run, with no atom moved. All the others leave it out. In our tests on six compounds, our DFT code and VASP differed by 0.01 eV per atom on average in the coupling's effect on the formation energy.", "The hull is built from a list of measured and predicted phases of these elements, in the same method. Most of those were relaxed by a learned potential and then loosely by DFT, which in a few left the potential's cell as it was.", "In our tests the cohesive energies of 22 transition metals missed by 0.4 eV per atom on average, and a compound carries its elements' errors in proportion.", "The states at the Fermi level are averaged over about 0.1 eV.", "A label such as Pt1 counts that element's sites, in the structure's order.", "The formation energy is relative to fcc Rh, fcc Pt and diamond Ge.", "Our list of phases has no other structure of this formula, so none was compared."], "values": {"formation_energy_eV_per_atom": -0.098, "energy_above_hull_meV_per_atom": 92, "cohesive_energy_eV_per_atom": 5.52, "band_gap_eV": 0.0, "states_at_fermi_level_per_eV_per_atom": 1.05, "unenhanced_sommerfeld_coefficient_mJ_per_K2_per_mol_of_atoms": 2.47, "density_g_per_cm3": 18.5, "volume_Å3_per_atom": 15.1, "magnetic_order": "none", "formation_energy_with_spin_orbit_eV_per_atom": -0.081, "band_gap_with_spin_orbit_eV": 0.0, "states_at_fermi_level_with_spin_orbit_per_eV_per_atom": 1.12, "dimensions_of_bonding": 3, "is_polar": false, "nearest_neighbours_Å": {"Pt–Ge": 2.72, "Pt–Pt": 2.72, "Rh–Pt": 2.72}, "neighbours": {"Rh": "10 Pt (8 at 2.72 and 2 at 2.91 Å) and 2 Ge at 2.72 Å [cuboctahedron]", "Pt1": "10 Pt (2 at 2.72, 4 at 2.74 and 4 at 2.82 Å), 1 Rh at 2.91 Å and 1 Ge at 3.04 Å [cuboctahedron]", "Pt2": "2 Rh at 2.72 Å, 2 Ge at 2.72 Å and 8 Pt at 2.72 to 3.09 Å [cuboctahedron]", "Ge": "10 Pt (8 at 2.72 and 2 at 3.04 Å) and 2 Rh at 2.72 Å [cuboctahedron]"}, "lowest_mixture_of_other_formulas": [{"formula": "Pt", "share_of_atoms": 0.625}, {"formula": "RhPtGe", "space_group": "F-43m", "share_of_atoms": 0.375, "formation_energy_eV_per_atom": -0.507, "structure_is_from": "OQMD"}], "energy_above_that_mixture_meV_per_atom": 92}, "structure": {"cell": {"a": 5.442, "b": 7.465, "c": 11.896}, "sites": [["Rh", "4a", 0, 0, 0], ["Pt", "8i", 0, 0, 0.2446], ["Pt", "16j", 0.25, 0.25, 0.1201], ["Ge", "4b", 0, 0, 0.5]], "relaxed_in": "r²SCAN", "before_relaxation": {"source": "a calculated one from the Alexandria database", "space_group": "Fmmm", "cell": {"a": 5.501, "b": 7.738, "c": 11.642}, "sites": [["Rh", "4a", 0, 0, 0], ["Pt", "8i", 0, 0, 0.2451], ["Pt", "16j", 0.25, 0.25, 0.1216], ["Ge", "4b", 0, 0, 0.5]]}}, "notes_on_the_results": {"notes": ["This is the lowest state found from 14 collinear starts. With the two compared states relaxed and with the full k-points, this state lies 4.5 meV per Rh below parallel spins."]}, "run_times": {"relaxation_and_ground_state": ["The learned potential PET-MAD, first guess at the structure, which DFT may not use (8 atoms): 13 s on 4 vCPUs (Intel Xeon).", "Our DFT code, r²SCAN single point, 13 runs (8 atoms): from 11 s (252 k-points, light settings) to 52 s (360 k-points, spin-polarised, light settings) on 4 vCPUs (AMD EPYC), summing to 6.5 min.", "Our DFT code, r²SCAN single point, 6 runs (spin-polarised): from 11 s to 27 s (both of those: 16 atoms, 180 k-points, light settings) on 16 vCPUs (AMD EPYC), summing to 93 s.", "Our DFT code, r²SCAN relaxation, 2 runs (8 atoms, 384 k-points): 12 s (8 steps) and 19 s (spin-polarised, 6 steps) on 16 vCPUs (AMD EPYC).", "Our DFT code, r²SCAN single point, 6 runs (spin-polarised, light settings): from 18 s (16 atoms, 160 k-points) to 4.0 min (32 atoms, 96 k-points) on 16 vCPUs (AMD EPYC), summing to 10 min.", "Our DFT code, r²SCAN single point with band energies (8 atoms, 384 k-points, bands at 304 k-points): 10 s on 16 vCPUs (AMD EPYC).", "Our DFT code, r²SCAN single point with density of states (8 atoms, 189 k-points, 1,512-point k-mesh for the density of states): 12 s on 16 vCPUs (AMD EPYC).", "Our DFT code, r²SCAN+SOC single point with density of states (8 atoms, 189 k-points, 1,512-point k-mesh for the density of states): 26 s on 16 vCPUs (AMD EPYC).", "Together these used 3.9 vCPU-hours."]}}